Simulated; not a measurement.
{"formula": "AuTeI", "space_group": "P2_1/c", "property": "the band gap in LAK, TASK, mTASK or HLE17, semilocal stand-ins for a hybrid", "method": {"name": "a meta-GGA made for gaps, starting from the crystal as relaxed in r²SCAN+rVV10", "program": "VASP 6.6.1", "settings": {"functional": "mTASK"}, "run_in": "mTASK", "in_general": "Each meta-GGA is self-consistent on the ground state's structure and magnetic order, without spin–orbit coupling. In our tests against measured gaps, mean errors for s–p semiconductors and wide-gap insulators were: TASK +0.1 and −0.5 eV, mTASK +0.4 and +0.5, LAK −0.2 and −2.4, HLE17 −0.3 and −1.7, and r²SCAN −0.6 and −2.5. All were low for oxides with empty d shells, and TASK averaged −0.7 in oxides and fluorides. VASP gives the levels, and our own scripts find the band edges. Any check in GPAW calls Libxc through a wrapper of our own for LAK and HLE17, and makes some of its PAW files afresh."}, "values": {"band_gap_in_mTASK_in_eV": 1.38, "excess_of_the_least_direct_gap_over_the_band_gap_in_mTASK_in_eV": 0.05}, "structure": {"cell": {"a": 7.282, "b": 7.672, "c": 7.309, "beta": 105.5}, "sites": [["Au", "4e", 0.0312, 0.1372, 0.2663], ["Te", "4e", 0.1764, 0.634, 0.9862], ["I", "4e", 0.3214, 0.0899, 0.1063]], "relaxed_in": "r²SCAN+rVV10", "starting_structure": "a measured one from the Crystallography Open Database"}, "notes_on_the_results": {"notes": ["Band gap in mTASK, by VASP, on the structure that r²SCAN+rVV10 gave: 1.38 eV, indirect, from the zone-boundary point k = (0.5, 0, 0) to a point near k = (0.01, 0.4, −0.02). The least direct gap is 1.43 eV, at a point near k = (0.04, 0.4, 0.08). Here k is in the reciprocal axes of the conventional cell.", "Band gap in r²SCAN+rVV10 itself, by our DFT code in the ground state: 1.05 eV, indirect, from a point near k = (0.17, 0, 0.17) to a point near k = (0, 0.4, 0)."]}, "run_times": {"this_calculation": ["VASP, mTASK ground state and band-edge search (12 atoms, 30 k-points): 15 min on 16 vCPUs (AMD EPYC)."]}}